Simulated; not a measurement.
{"formula": "MgB2O4", "space_group": "C2/c", "property": "Seebeck coefficient against doping and temperature", "of": {"carriers": "holes"}, "method": {"name": "Boltzmann equation at a constant relaxation time, on r²SCAN's bands with spin–orbit coupling", "program": "The DFT code and BoltzTraP2 26.3.1", "known_error": "In our only tests with gaps over 1 eV in r²SCAN, on three oxides and TiCoSb, whose gaps reach 2.2 eV, it fell short of all 14 measured coefficients, typically by a third."}, "notes": ["BoltzTraP2 interpolated the bands from 264 k-points that symmetry leaves distinct, and misses further points near the edges by about 1 meV.", "Each mass is that of one parabolic band with as many holes and the same conductivity or Seebeck coefficient.", "The values without an axis are for grains of all orientations side by side. In so low a symmetry the axes are the conductivity's principal ones, which are found anew at each doping and temperature.", "While one sign of carrier conducts, the coefficient depends on how the relaxation time changes with energy, and not on its length. The second set of values has scattering in proportion to the density of states, which in doped crystals missed measurements by more, nearly always falling short, and sometimes had the wrong sign.", "Doping only moves the Fermi level in the static crystal's bands, which is crude at 10²¹ per cm³. Phonon drag and polarons are left out, and whether the crystal can be so doped or so heated isn't calculated.", "The remaining notes are on the crystal's structure and ground state.", "The gap in r²SCAN is typically 20 to 30% too narrow, by our tests."], "caution": "Some of these results are doubtful; see the notes after them.", "values": {"net_doping_per_cm3": [1e+18, 1e+19, 1e+20, 1e+21], "seebeck_coefficient_microvolt_per_K": {"300 K": [777, 578, 380, 186], "600 K": [833, 634, 436, 237], "900 K": [864, 666, 467, 269]}, "seebeck_coefficient_with_scattering_by_density_of_states_microvolt_per_K": {"300 K": [738, 540, 343, 155], "600 K": [812, 614, 416, 221], "900 K": [855, 657, 458, 262]}, "seebeck_coefficient_by_axis_microvolt_per_K": {"best conducting": {"300 K": [771, 573, 375, 180], "600 K": [823, 625, 426, 227], "900 K": [859, 661, 462, 264]}, "second": {"300 K": [787, 589, 391, 198], "600 K": [844, 646, 447, 248], "900 K": [863, 665, 466, 266]}, "third": {"300 K": [774, 575, 377, 183], "600 K": [864, 666, 468, 274], "900 K": [913, 715, 516, 320]}}, "conductivity_over_relaxation_time_1e18_per_ohm_m_s": {"300 K": [0.0077, 0.077, 0.77, 7.5], "600 K": [0.0063, 0.063, 0.63, 6.1], "900 K": [0.0053, 0.053, 0.53, 5.1]}, "conductivity_over_relaxation_time_by_axis_1e18_per_ohm_m_s": {"best conducting": {"300 K": [0.015, 0.15, 1.5, 14], "600 K": [0.011, 0.11, 1.1, 11], "900 K": [0.009, 0.09, 0.9, 8.6]}, "second": {"300 K": [0.0075, 0.075, 0.75, 7.5], "600 K": [0.0068, 0.068, 0.68, 6.7], "900 K": [0.0059, 0.059, 0.58, 5.7]}, "third": {"300 K": [0.0011, 0.011, 0.11, 1.0], "600 K": [0.00096, 0.0096, 0.096, 0.94], "900 K": [0.00097, 0.0097, 0.097, 0.97]}}, "fermi_level_below_the_valence_band_top_eV": {"300 K": [-0.17, -0.11, -0.05, 0.02], "600 K": [-0.4, -0.28, -0.16, -0.03], "900 K": [-0.64, -0.46, -0.28, -0.1]}, "conductivity_mass_in_electron_masses": {"300 K": [3.6, 3.6, 3.6, 3.7], "600 K": [4.4, 4.4, 4.5, 4.6], "900 K": [5.3, 5.3, 5.4, 5.5]}, "seebeck_mass_in_electron_masses": {"300 K": [9.0, 9.0, 8.9, 8.5], "600 K": [6.9, 6.9, 6.9, 6.6], "900 K": [5.9, 5.9, 5.9, 5.7]}, "highest_power_factor_over_relaxation_time_1e10_W_per_m_K2_s": {"300 K": 26, "600 K": 34, "900 K": 37}, "doping_at_that_power_factor_per_cm3": {"300 K": 1e+21, "600 K": 1e+21, "900 K": 1e+21}, "seebeck_coefficient_at_that_power_factor_microvolt_per_K": {"300 K": 186, "600 K": 237, "900 K": 269}, "gap_of_these_bands_eV": 7.64}, "structure": {"cell": {"a": 9.274, "b": 5.597, "c": 4.439, "beta": 108.08}, "sites": [["Mg", "4e", 0, 0.1691, 0.25], ["B", "8f", 0.188, 0.392, 0.879], ["O", "8f", 0.1394, 0.4131, 0.538], ["O", "8f", 0.143, 0.151, 0.9774]], "relaxed_in": "r²SCAN", "starting_structure": "a calculated one from the Open Quantum Materials Database"}, "ground_state": {"method": "r²SCAN", "program": "dft", "energy_above_hull_meV_per_atom": 34, "magnetic_order": "none"}, "notes_on_the_results": {"notes": ["The bands have a gap of 7.64 eV, against a gap of 7.64 eV without spin–orbit coupling.", "Within 0.3 eV of their top, the valence bands have maxima at the zone-boundary point k = (0.5, 0.5, −0.5) (2 valleys) and at a point near k = (0.05, 0.33, −0.25) (4 valleys, 0.20 eV lower). Here k is in the reciprocal axes of the conventional cell. Valleys with a barrier of under 15 meV between them count as one.", "The highest power factor is sought among the dopings of 10¹⁷ to 10²¹ per cm³ that give the coefficient the carriers' own sign, and leave the Fermi level within 0.5 eV of the gap. At 300, 600 and 900 K it is still rising at one of those limits."]}, "run_times": {"this_property": ["r²SCAN+SOC single point with band energies, 3 runs (14 atoms, 80 k-points): from 8 s (bands at 12 k-points) to 25 s (bands at 171 k-points) on 16 vCPUs (Intel Xeon), summing to 50 s.", "BoltzTraP2, band interpolation and Boltzmann transport (14 atoms, 8 bands, 264 irreducible k-points): 10 s on 4 vCPUs (AMD EPYC).", "BoltzTraP2, band interpolation and search for valleys (14 atoms, 8 bands, 264 irreducible k-points): 6 s on 4 vCPUs (AMD EPYC).", "Together these used 14 vCPU-minutes."]}}